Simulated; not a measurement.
{"step": "MoBr4* + SiI3* → MoBr3* + SiBrI3*", "face": "Mo₅Si₃(110)", "about": "Part of a network of reactions for the thermal atomic layer deposition of Mo5Si3 on itself. The slab was cut from the crystal at rev-vdW-DF2's lattice (a = 9.661, c = 4.905 Å), and is 6.8 Å thick, with its lowest 39% of atoms held and Si outermost. In rev-vdW-DF2 it had the lowest surface energy of 18 endings of 3 low-index faces that aren't polar, each in its smallest cell, at chemical potentials midway between those of the film's equilibria with its two neighbouring solids. In rev-vdW-DF2's tests of this slab with Cl, CO and an adatom, a finer k-mesh than the energies' moved an energy of adsorption by up to 0.01 eV (0.7%), a wider cell (where the site was the same) by 0.010 eV (0.5%), and more held layers by 0.11 eV (5.8%), where the percentages are of those energies' mean size.", "method": "Plane-wave PAW DFT in our DFT code. rev-vdW-DF2 made the structures and vibrations, from starts that learned potentials proposed, and r²SCAN+rVV10, optB88-vdW and RPBE are single points on those structures. optB88-vdW is close kin to rev-vdW-DF2, so their agreement shows little, and RPBE has no dispersion, so it binds large fragments too weakly. A star marks what is adsorbed. Each fragment is alone in its cell on a clean face, where a film that grows is crowded and rough. Energies are electronic, with no zero-point energy unless they say so. The slab is Mo30Si24, with its lowest 21 atoms held, in a cell of 1.01 nm² by 22.5 Å, with a dipole correction. Its k-mesh is 2×2 shifted for structures and 3×3 for energies, which are extrapolated from a Gaussian smearing of 0.2 eV. Each energy had a search for lower electronic states. rev-vdW-DF2's also tested for a magnet, and the other methods have spin only where it found one. Reactants and products are each at their lowest found, and apart, from runs that aren't among those timed here. For a metal complex that any cycle doses, a whole silane, H2, O2, O3 and N2O, that is only among the forms in which it lands from the gas.", "search": "The learned potential PET-MAD began 36 scans and 80 guesses with the bonds half made, and refined the lowest.", "known_errors": ["Against 9 binding energies of H, O and small molecules on Ru, Rh and Ir, derived from measurements, the mean absolute error was 0.33 eV (29% of the mean size) in rev-vdW-DF2, 0.49 (43%) in r²SCAN+rVV10, 0.33 (29%) in optB88-vdW and 0.29 (25%) in RPBE. In rev-vdW-DF2, all of them were too strong. RPBE's error is mostly that of NH₃ and two alkanes, which it binds too weakly or not at all. In rev-vdW-DF2, 7 differences between them of over 0.2 eV (0.61 on average) were 25% off, and 100% had the right sign. So rev-vdW-DF2 missed our pass mark (0.2 eV and 25%, with differences under 50% off and 85% right in sign). Trends between faces are barely tested. No measured case had a halogen, a precursor or a large ligand, or was on Mo or a compound.", "In all 26 whole reactions that were checked against tabulated enthalpies (of metal halides, carbonyls and RuO₄), all four methods put the way from the gaseous precursor to the film too far uphill, by a mean 1.6 to 1.9 eV a molecule (47% to 57% of the mean size). Their spread doesn't show this error, and how it's shared among the steps is unknown.", "A random 162 steps were searched again on PET-MAD alone, about three times as hard and from another seed. In rev-vdW-DF2 its top was over 0.1 eV lower (about 14% of a typical barrier) in 24, and that much higher in 11. Only 10 of the lower ones were converged saddles that lead to the products, and those were at most 0.5 eV lower.", "As a test of the program alone, VASP made r²SCAN+rVV10 single points on the same structures for 1099 steps of smaller fragments without spin. Its barriers differed from our DFT code's by a mean 0.004 eV (0.6% of their mean size), and by at most 0.03."], "outcome": "Its barrier is unknown, which doesn't show that the step is slow. The search with the potential found no path from these reactants to these products.", "reaction_energy_eV": {"rev-vdW-DF2": -1.77, "r²SCAN+rVV10": -1.96, "optB88-vdW": -1.68, "RPBE": -1.73, "range": "0.28 eV, 16% of their mean size (0.28 eV without RPBE)", "signs": "agree"}, "run_times": ["a search for a fragment's poses with the learned potential PET-MAD (59 atoms): 985 s on 16 vCPUs (Intel Xeon).", "a search for a step's saddles with the learned potential PET-MAD (63 atoms): 2,906 s on 16 vCPUs (Intel Xeon)."]}